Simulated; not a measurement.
{"material": "amorphous Si₀.₈P₀.₂O₂.₁ on GaN", "family": "amorphous insulators on GaN and silicon carbide", "design": {"channel": "GaN", "host": "Si", "guest": "P", "share": 0.2, "nitrogen": 0}, "what": "one periodic stack of amorphous Si₀.₈P₀.₂O₂.₁ and GaN(0001), with two interfaces", "formula": "Ga120H18N120O93P8Si32", "method": "Quenched from the melt with the learned potential PET-MAD, and partly relaxed in r²SCAN with the channel's inner planes held. The barriers use this stack's line-up, HSE06 edges for the channel, and dielectric-dependent PBE0 edges for the vibrating glass. The channel is two mirrored halves, whose backs are capped with hydrogen and face each other across a gap.", "check_against_measurements": {"summary": "Barriers for holes were compared with 18 photoemission values from three groups, mostly of simple oxides on GaN. A change of insulator within one group's values was 0.63 eV off, against 1.03 eV for predicting no change, but among the metal oxides alone it was hardly better than predicting no change. Barriers for electrons failed the same check (1.6 eV off, no better than no change), and oxynitrides, the interface's own dipole and the other properties are unchecked.", "properties": {"barrier for holes": {"bar": "missed, with an error in a change of 0.63 eV, where 0.5 was allowed and predicting no change gives 1.03", "least_change_taken_as_resolved": "0.65 eV"}}, "failed": {"barrier for electrons": "an error in a change of 1.63 eV, against a bar of 0.50 and 1.60 for predicting no change"}}, "known_limit": "Against 12 measured cases on GaN and SiC, ten of this method's conduction edges were within about 0.8 eV, as often high as low. MgO's was about 3 eV too low, and that of an oxide of Al and Ti 1.5 eV too high. So a change in the barrier for electrons between insulators was no better than predicting none.", "caveats": ["By our own rule, a cell is partly crystallised if its cations' strongest Bragg peak is over half a perfect crystal's. Glassy ones have 0.15 to 0.4 of it, and some lie between.", "The hybrid's gaps of these glasses can miss those of real films by about 2 eV either way. Silica's is 9.9 eV against a measured 8.9 (Afanas'ev and Stesmans, 2000), and MgO's barriers on GaN are 2.3 eV for holes and 0.1 for electrons, against a measured 1.2 and 2.8 (Supardan and colleagues, 2019)."], "against_photoemission": "This very pair wasn't compared. In the check's SiO₂ on GaN, the barrier for holes is within 0.1 eV of the median of 2 series of measurements (whose values span 1.2 eV). This design may miss by another amount.", "quench_ps": 13.8, "partly_crystallised": false, "strongest_bragg_peak_of_the_cations": 0.214, "barriers_ev": {"electrons": 3.615, "holes": 2.458}, "r2scan_gap_at_one_k_point_ev": 2.149, "largest_force_left_ev_angstrom": 0.05, "structure_from_learned_potential": {"lattice_angstrom": [[9.567, 5.524, 0.0], [-9.567, 5.524, 0.0], [0.0, 0.0, 47.404]], "sites_fractional": [["Ga", 0.0066, 0.496, 0.5941], ["Ga", 0.166, 0.8302, 0.5851], ["Ga", 0.0019, 0.9973, 0.5925], ["Ga", 0.1677, 0.3293, 0.5926], ["Ga", 0.3359, 0.672, 0.5915], ["Ga", 0.3305, 0.1637, 0.5935], ["Ga", 0.5025, 0.5049, 0.5928], ["Ga", 0.6681, 0.8314, 0.5926], ["Ga", 0.5032, 0.9993, 0.5893], ["Ga", 0.674, 0.3331, 0.5937], ["Ga", 0.8416, 0.6648, 0.5911], ["Ga", 0.8331, 0.1636, 0.5919], ["N", 0.1653, 0.6638, 0.5772], ["N", 0.3351, 0.9994, 0.5786], ["N", 0.1664, 0.1623, 0.5778], ["N", 0.3329, 0.5014, 0.5789], ["N", 0.5032, 0.832, 0.5774], ["N", 0.5027, 0.3337, 0.581], ["N", 0.6744, 0.6684, 0.5788], ["N", 0.835, 0.9974, 0.5787], ["N", 0.6692, 0.1679, 0.5774], ["N", 0.84, 0.4968, 0.5788], ["N", 0.0029, 0.8345, 0.5763], ["N", 0.9998, 0.3274, 0.5789], ["Ga", 0.1658, 0.6643, 0.5363], ["Ga", 0.3347, 0.0017, 0.5366], ["Ga", 0.1661, 0.1659, 0.5374], ["Ga", 0.3329, 0.4997, 0.5377], ["Ga", 0.5006, 0.8325, 0.5368], ["Ga", 0.5009, 0.3337, 0.5385], ["Ga", 0.6678, 0.6674, 0.5375], ["Ga", 0.8336, 0.9997, 0.5376], ["Ga", 0.6682, 0.1681, 0.5369], ["Ga", 0.8346, 0.4991, 0.5378], ["Ga", 0.999, 0.8339, 0.5359], ["Ga", 0.9999, 0.3323, 0.5377], ["N", 0.0, 0.5, 0.5236], ["N", 0.1667, 0.8333, 0.5236], ["N", 0.0, 0.0, 0.5236], ["N", 0.1667, 0.3333, 0.5236], ["N", 0.3333, 0.6667, 0.5236], ["N", 0.3333, 0.1667, 0.5236], ["N", 0.5, 0.5, 0.5236], ["N", 0.6667, 0.8333, 0.5236], ["N", 0.5, 0.0, 0.5236], ["N", 0.6667, 0.3333, 0.5236], ["N", 0.8333, 0.6667, 0.5236], ["N", 0.8333, 0.1667, 0.5236], ["Ga", 0.0, 0.5, 0.4823], ["Ga", 0.1667, 0.8333, 0.4823], ["Ga", 0.0, 0.0, 0.4823], ["Ga", 0.1667, 0.3333, 0.4823], ["Ga", 0.3333, 0.6667, 0.4823], ["Ga", 0.3333, 0.1667, 0.4823], ["Ga", 0.5, 0.5, 0.4823], ["Ga", 0.6667, 0.8333, 0.4823], ["Ga", 0.5, 0.0, 0.4823], ["Ga", 0.6667, 0.3333, 0.4823], ["Ga", 0.8333, 0.6667, 0.4823], ["Ga", 0.8333, 0.1667, 0.4823], ["N", 0.1667, 0.6667, 0.4688], ["N", 0.3333, 1.0, 0.4688], ["N", 0.1667, 0.1667, 0.4688], ["N", 0.3333, 0.5, 0.4688], ["N", 0.5, 0.8333, 0.4688], ["N", 0.5, 0.3333, 0.4688], ["N", 0.6667, 0.6667, 0.4688], ["N", 0.8333, 1.0, 0.4688], ["N", 0.6667, 0.1667, 0.4688], ["N", 0.8333, 0.5, 0.4688], ["N", 0.0, 0.8333, 0.4688], ["N", 1.0, 0.3333, 0.4688], ["Ga", 0.1667, 0.6667, 0.4275], ["Ga", 0.3333, 1.0, 0.4275], ["Ga", 0.1667, 0.1667, 0.4275], ["Ga", 0.3333, 0.5, 0.4275], ["Ga", 0.5, 0.8333, 0.4275], ["Ga", 0.5, 0.3333, 0.4275], ["Ga", 0.6667, 0.6667, 0.4275], ["Ga", 0.8333, 1.0, 0.4275], ["Ga", 0.6667, 0.1667, 0.4275], ["Ga", 0.8333, 0.5, 0.4275], ["Ga", 0.0, 0.8333, 0.4275], ["Ga", 1.0, 0.3333, 0.4275], ["N", 0.0, 0.5, 0.414], ["N", 0.1667, 0.8333, 0.414], ["N", 0.0, 0.0, 0.414], ["N", 0.1667, 0.3333, 0.414], ["N", 0.3333, 0.6667, 0.414], ["N", 0.3333, 0.1667, 0.414], ["N", 0.5, 0.5, 0.414], ["N", 0.6667, 0.8333, 0.414], ["N", 0.5, 0.0, 0.414], ["N", 0.6667, 0.3333, 0.414], ["N", 0.8333, 0.6667, 0.414], ["N", 0.8333, 0.1667, 0.414], ["Ga", 0.0, 0.5, 0.3727], ["Ga", 0.1667, 0.8333, 0.3727], ["Ga", 0.0, 0.0, 0.3727], ["Ga", 0.1667, 0.3333, 0.3727], ["Ga", 0.3333, 0.6667, 0.3727], ["Ga", 0.3333, 0.1667, 0.3727], ["Ga", 0.5, 0.5, 0.3727], ["Ga", 0.6667, 0.8333, 0.3727], ["Ga", 0.5, 0.0, 0.3727], ["Ga", 0.6667, 0.3333, 0.3727], ["Ga", 0.8333, 0.6667, 0.3727], ["Ga", 0.8333, 0.1667, 0.3727], ["N", 0.1667, 0.6667, 0.3592], ["N", 0.3333, 1.0, 0.3592], ["N", 0.1667, 0.1667, 0.3592], ["N", 0.3333, 0.5, 0.3592], ["N", 0.5, 0.8333, 0.3592], ["N", 0.5, 0.3333, 0.3592], ["N", 0.6667, 0.6667, 0.3592], ["N", 0.8333, 1.0, 0.3592], ["N", 0.6667, 0.1667, 0.3592], ["N", 0.8333, 0.5, 0.3592], ["N", 0.0, 0.8333, 0.3592], ["N", 1.0, 0.3333, 0.3592], ["H", 0.3333, 1.0, 0.3377], ["H", 0.1667, 0.1667, 0.3377], ["H", 0.3333, 0.5, 0.3377], ["H", 0.5, 0.8333, 0.3377], ["H", 0.6667, 0.6667, 0.3377], ["H", 0.6667, 0.1667, 0.3377], ["H", 0.8333, 0.5, 0.3377], ["H", 0.0, 0.8333, 0.3377], ["H", 1.0, 0.3333, 0.3377], ["Ga", 0.0001, 0.5022, 0.0026], ["Ga", 0.1646, 0.8319, 0.9986], ["Ga", 0.9966, 0.9974, 0.0027], ["Ga", 0.162, 0.3282, 0.0023], ["Ga", 0.3297, 0.6621, 0.0032], ["Ga", 0.3278, 0.1625, 0.0014], ["Ga", 0.4995, 0.4953, 0.9992], ["Ga", 0.6567, 0.8272, 0.9975], ["Ga", 0.4945, 0.9916, 0.999], ["Ga", 0.6655, 0.3333, 0.0019], ["Ga", 0.8331, 0.6717, 0.0003], ["Ga", 0.8307, 0.1692, 0.9989], ["N", 0.1645, 0.6687, 0.0145], ["N", 0.3306, 0.9976, 0.0128], ["N", 0.1623, 0.1619, 0.0154], ["N", 0.3319, 0.4923, 0.0136], ["N", 0.4983, 0.831, 0.0153], ["N", 0.4963, 0.3274, 0.0139], ["N", 0.6625, 0.665, 0.0128], ["N", 0.828, 0.9983, 0.0111], ["N", 0.6608, 0.163, 0.013], ["N", 0.8294, 0.5027, 0.0142], ["N", 0.0006, 0.8346, 0.0148], ["N", 0.9978, 0.332, 0.0145], ["Ga", 0.1666, 0.6678, 0.0552], ["Ga", 0.3332, 0.9991, 0.0542], ["Ga", 0.1664, 0.1659, 0.0559], ["Ga", 0.3339, 0.499, 0.0549], ["Ga", 0.5008, 0.8339, 0.0552], ["Ga", 0.4995, 0.3328, 0.055], ["Ga", 0.666, 0.667, 0.054], ["Ga", 0.8315, 0.9994, 0.0539], ["Ga", 0.6653, 0.1654, 0.0544], ["Ga", 0.8327, 0.501, 0.0551], ["Ga", 0.0007, 0.8332, 0.0553], ["Ga", 0.9994, 0.3328, 0.0552], ["N", 0.0, 0.5, 0.0683], ["N", 0.1667, 0.8333, 0.0683], ["N", 0.0, 0.0, 0.0683], ["N", 0.1667, 0.3333, 0.0683], ["N", 0.3333, 0.6667, 0.0683], ["N", 0.3333, 0.1667, 0.0683], ["N", 0.5, 0.5, 0.0683], ["N", 0.6667, 0.8333, 0.0683], ["N", 0.5, 0.0, 0.0683], ["N", 0.6667, 0.3333, 0.0683], ["N", 0.8333, 0.6667, 0.0683], ["N", 0.8333, 0.1667, 0.0683], ["Ga", 0.0, 0.5, 0.1096], ["Ga", 0.1667, 0.8333, 0.1096], ["Ga", 0.0, 0.0, 0.1096], ["Ga", 0.1667, 0.3333, 0.1096], ["Ga", 0.3333, 0.6667, 0.1096], ["Ga", 0.3333, 0.1667, 0.1096], ["Ga", 0.5, 0.5, 0.1096], ["Ga", 0.6667, 0.8333, 0.1096], ["Ga", 0.5, 0.0, 0.1096], ["Ga", 0.6667, 0.3333, 0.1096], ["Ga", 0.8333, 0.6667, 0.1096], ["Ga", 0.8333, 0.1667, 0.1096], ["N", 0.1667, 0.6667, 0.1231], ["N", 0.3333, 1.0, 0.1231], ["N", 0.1667, 0.1667, 0.1231], ["N", 0.3333, 0.5, 0.1231], ["N", 0.5, 0.8333, 0.1231], ["N", 0.5, 0.3333, 0.1231], ["N", 0.6667, 0.6667, 0.1231], ["N", 0.8333, 1.0, 0.1231], ["N", 0.6667, 0.1667, 0.1231], ["N", 0.8333, 0.5, 0.1231], ["N", 0.0, 0.8333, 0.1231], ["N", 1.0, 0.3333, 0.1231], ["Ga", 0.1667, 0.6667, 0.1644], ["Ga", 0.3333, 1.0, 0.1644], ["Ga", 0.1667, 0.1667, 0.1644], ["Ga", 0.3333, 0.5, 0.1644], ["Ga", 0.5, 0.8333, 0.1644], ["Ga", 0.5, 0.3333, 0.1644], ["Ga", 0.6667, 0.6667, 0.1644], ["Ga", 0.8333, 1.0, 0.1644], ["Ga", 0.6667, 0.1667, 0.1644], ["Ga", 0.8333, 0.5, 0.1644], ["Ga", 0.0, 0.8333, 0.1644], ["Ga", 1.0, 0.3333, 0.1644], ["N", 0.0, 0.5, 0.1779], ["N", 0.1667, 0.8333, 0.1779], ["N", 0.0, 0.0, 0.1779], ["N", 0.1667, 0.3333, 0.1779], ["N", 0.3333, 0.6667, 0.1779], ["N", 0.3333, 0.1667, 0.1779], ["N", 0.5, 0.5, 0.1779], ["N", 0.6667, 0.8333, 0.1779], ["N", 0.5, 0.0, 0.1779], ["N", 0.6667, 0.3333, 0.1779], ["N", 0.8333, 0.6667, 0.1779], ["N", 0.8333, 0.1667, 0.1779], ["Ga", 0.0, 0.5, 0.2192], ["Ga", 0.1667, 0.8333, 0.2192], ["Ga", 0.0, 0.0, 0.2192], ["Ga", 0.1667, 0.3333, 0.2192], ["Ga", 0.3333, 0.6667, 0.2192], ["Ga", 0.3333, 0.1667, 0.2192], ["Ga", 0.5, 0.5, 0.2192], ["Ga", 0.6667, 0.8333, 0.2192], ["Ga", 0.5, 0.0, 0.2192], ["Ga", 0.6667, 0.3333, 0.2192], ["Ga", 0.8333, 0.6667, 0.2192], ["Ga", 0.8333, 0.1667, 0.2192], ["N", 0.1667, 0.6667, 0.2327], ["N", 0.3333, 1.0, 0.2327], ["N", 0.1667, 0.1667, 0.2327], ["N", 0.3333, 0.5, 0.2327], ["N", 0.5, 0.8333, 0.2327], ["N", 0.5, 0.3333, 0.2327], ["N", 0.6667, 0.6667, 0.2327], ["N", 0.8333, 1.0, 0.2327], ["N", 0.6667, 0.1667, 0.2327], ["N", 0.8333, 0.5, 0.2327], ["N", 0.0, 0.8333, 0.2327], ["N", 1.0, 0.3333, 0.2327], ["H", 0.3333, 1.0, 0.2542], ["H", 0.1667, 0.1667, 0.2542], ["H", 0.3333, 0.5, 0.2542], ["H", 0.5, 0.8333, 0.2542], ["H", 0.6667, 0.6667, 0.2542], ["H", 0.6667, 0.1667, 0.2542], ["H", 0.8333, 0.5, 0.2542], ["H", 0.0, 0.8333, 0.2542], ["H", 1.0, 0.3333, 0.2542], ["O", 0.5049, 0.2769, 0.9208], ["Si", 0.4551, 0.5238, 0.659], ["O", 0.4078, 0.7584, 0.9181], ["O", 0.315, 0.5345, 0.663], ["O", 0.9616, 0.4972, 0.7881], ["O", 0.4316, 0.1421, 0.8711], ["O", 0.6358, 0.0279, 0.826], ["P", 0.1629, 0.1646, 0.9502], ["Si", 0.2821, 0.5659, 0.7555], ["O", 0.4616, 0.9415, 0.9619], ["Si", 0.364, 0.0468, 0.8435], ["P", 0.013, 0.4281, 0.8999], ["Si", 0.0452, 0.9645, 0.8357], ["O", 0.8378, 0.7767, 0.6706], ["O", 0.8769, 0.3887, 0.9172], ["Si", 0.1119, 0.634, 0.7949], ["Si", 0.2159, 0.3312, 0.8958], ["Si", 0.5736, 0.7487, 0.7651], ["O", 0.9983, 0.4494, 0.8701], ["O", 0.9781, 0.8321, 0.914], ["Si", 0.1084, 0.2807, 0.7829], ["O", 0.5733, 0.2173, 0.6757], ["Si", 0.3125, 0.7389, 0.8438], ["O", 0.9862, 0.0611, 0.7181], ["O", 0.2007, 0.0125, 0.7681], ["O", 0.6345, 0.0085, 0.6721], ["Si", 0.8016, 0.6855, 0.7457], ["O", 0.3646, 0.9596, 0.6747], ["O", 0.1665, 0.4075, 0.7606], ["O", 0.4484, 0.7459, 0.8289], ["Si", 0.5246, 0.0596, 0.6839], ["O", 0.8659, 0.1881, 0.8508], ["O", 0.8331, 0.3728, 0.6851], ["O", 0.2507, 0.221, 0.7325], ["O", 0.4549, 0.1296, 0.8163], ["O", 0.3158, 0.715, 0.6282], ["Si", 0.9991, 0.8392, 0.9482], ["O", 0.1272, 0.7764, 0.8817], ["Si", 0.2865, 0.1794, 0.7631], ["O", 0.0304, 0.0096, 0.9575], ["O", 0.2735, 0.6011, 0.7215], ["O", 0.9517, 0.2776, 0.7195], ["Si", 0.0281, 0.2379, 0.8425], ["P", 0.2935, 0.6252, 0.9043], ["O", 0.5136, 0.8402, 0.7505], ["O", 0.5683, 0.6166, 0.6837], ["P", 0.6595, 0.0032, 0.6396], ["O", 0.8553, 0.7377, 0.9638], ["O", 0.6907, 0.7384, 0.7477], ["O", 0.0993, 0.7693, 0.7906], ["Si", 0.9578, 0.8158, 0.6467], ["O", 0.3022, 0.6572, 0.873], ["O", 0.0973, 0.8334, 0.6632], ["O", 0.8632, 0.6208, 0.882], ["O", 0.5705, 0.0788, 0.7718], ["O", 0.6098, 0.8139, 0.9601], ["O", 0.1729, 0.6411, 0.8261], ["O", 0.9554, 0.8172, 0.7514], ["Si", 0.2109, 0.8965, 0.6876], ["Si", 0.9148, 0.1338, 0.7355], ["O", 0.4506, 0.2346, 0.7671], ["O", 0.2311, 0.2435, 0.7876], ["Si", 0.2626, 0.2381, 0.649], ["O", 0.0151, 0.0885, 0.839], ["O", 0.1919, 0.3035, 0.6293], ["O", 0.698, 0.5398, 0.9208], ["O", 0.1317, 0.2694, 0.9646], ["Si", 0.7092, 0.3561, 0.6631], ["O", 0.0244, 0.5411, 0.722], ["O", 0.7278, 0.3382, 0.6304], ["O", 0.7488, 0.0429, 0.738], ["P", 0.7005, 0.5637, 0.8879], ["O", 0.1467, 0.6062, 0.676], ["O", 0.2082, 0.0184, 0.8382], ["O", 0.964, 0.8568, 0.8619], ["O", 0.6994, 0.3638, 0.9599], ["Si", 0.2151, 0.579, 0.6465], ["O", 0.625, 0.4125, 0.875], ["Si", 0.7216, 0.6302, 0.684], ["O", 0.9719, 0.1566, 0.7678], ["Si", 0.5964, 0.4089, 0.9411], ["P", 0.72, 0.056, 0.8555], ["O", 0.69, 0.328, 0.7942], ["Si", 0.8086, 0.4415, 0.7738], ["Si", 0.8904, 0.3814, 0.7162], ["O", 0.0602, 0.3244, 0.9095], ["O", 0.0674, 0.3201, 0.8127], ["Si", 0.0587, 0.8775, 0.778], ["O", 0.9766, 0.4934, 0.9651], ["O", 0.0773, 0.48, 0.6286], ["O", 0.174, 0.1889, 0.9185], ["O", 0.3018, 0.1367, 0.6315], ["O", 0.6487, 0.8183, 0.7951], ["O", 0.7784, 0.5692, 0.7692], ["O", 0.1828, 0.9922, 0.7084], ["Si", 0.5912, 0.0065, 0.7443], ["O", 0.5363, 0.015, 0.6276], ["O", 0.7942, 0.3649, 0.7433], ["Si", 0.8499, 0.3591, 0.951], ["O", 0.6497, 0.6557, 0.8787], ["O", 0.3332, 0.6591, 0.9656], ["O", 0.154, 0.3193, 0.864], ["O", 0.6529, 0.065, 0.8812], ["O", 0.3157, 0.4995, 0.9082], ["O", 0.5176, 0.4557, 0.9625], ["Si", 0.5406, 0.1905, 0.7877], ["Si", 0.1459, 0.1155, 0.708], ["O", 0.3544, 0.8984, 0.8475], ["O", 0.6533, 0.8665, 0.6314], ["O", 0.2036, 0.7827, 0.7121], ["O", 0.1315, 0.836, 0.9606], ["O", 0.5274, 0.0444, 0.7178], ["O", 0.987, 0.9542, 0.63], ["O", 0.9127, 0.6822, 0.6266], ["O", 0.801, 0.1274, 0.631], ["O", 0.8228, 0.2115, 0.962], ["O", 0.4066, 0.3606, 0.6633], ["O", 0.7814, 0.62, 0.7148], ["O", 0.4335, 0.5946, 0.7654], ["O", 0.3569, 0.3274, 0.8847], ["O", 0.7009, 0.4951, 0.6673], ["P", 0.1655, 0.6315, 0.7073], ["O", 0.5237, 0.5735, 0.6283], ["Si", 0.6082, 0.8641, 0.824], ["O", 0.983, 0.9024, 0.8048], ["Si", 0.4733, 0.2841, 0.8874], ["Si", 0.4603, 0.8, 0.9521], ["O", 0.2893, 0.1622, 0.9625], ["O", 0.1403, 0.5757, 0.9143], ["P", 0.9949, 0.7738, 0.8845], ["O", 0.1617, 0.1695, 0.6765], ["O", 0.7215, 0.9108, 0.8507], ["O", 0.2335, 0.6573, 0.773]]}, "structure_after_r2scan": {"lattice_angstrom": [[9.567, 5.524, 0.0], [-9.567, 5.524, 0.0], [0.0, 0.0, 47.404]], "sites_fractional": [["Ga", 0.0067, 0.4975, 0.5942], ["Ga", 0.1655, 0.8305, 0.5858], ["Ga", 0.0022, 0.9985, 0.5919], ["Ga", 0.1687, 0.3306, 0.5923], ["Ga", 0.3363, 0.673, 0.591], ["Ga", 0.3308, 0.1649, 0.5936], ["Ga", 0.503, 0.5059, 0.5927], ["Ga", 0.6684, 0.8329, 0.5924], ["Ga", 0.5035, 0.0003, 0.5891], ["Ga", 0.6754, 0.3351, 0.5932], ["Ga", 0.8437, 0.667, 0.5911], ["Ga", 0.8337, 0.165, 0.5918], ["N", 0.1656, 0.6649, 0.5771], ["N", 0.335, 0.0002, 0.5788], ["N", 0.1673, 0.1638, 0.5777], ["N", 0.3339, 0.5026, 0.5787], ["N", 0.5041, 0.8334, 0.5772], ["N", 0.5036, 0.3347, 0.581], ["N", 0.6753, 0.6699, 0.5791], ["N", 0.8352, 0.9988, 0.5786], ["N", 0.67, 0.1692, 0.5774], ["N", 0.8412, 0.4993, 0.5786], ["N", 0.0038, 0.8362, 0.576], ["N", 0.0006, 0.3291, 0.579], ["Ga", 0.1657, 0.6647, 0.5364], ["Ga", 0.3343, 0.0016, 0.5367], ["Ga", 0.1663, 0.1661, 0.5373], ["Ga", 0.3331, 0.4999, 0.5376], ["Ga", 0.5008, 0.8328, 0.5367], ["Ga", 0.501, 0.3338, 0.5385], ["Ga", 0.6681, 0.6676, 0.5376], ["Ga", 0.8336, 0.9999, 0.5375], ["Ga", 0.6683, 0.1683, 0.5369], ["Ga", 0.8349, 0.4997, 0.5377], ["Ga", 0.9993, 0.8341, 0.5358], ["Ga", 0.0, 0.3327, 0.5378], ["N", 0.0, 0.5, 0.5236], ["N", 0.1667, 0.8333, 0.5236], ["N", 0.0, 0.0, 0.5236], ["N", 0.1667, 0.3333, 0.5236], ["N", 0.3333, 0.6667, 0.5236], ["N", 0.3333, 0.1667, 0.5236], ["N", 0.5, 0.5, 0.5236], ["N", 0.6667, 0.8333, 0.5236], ["N", 0.5, 0.0, 0.5236], ["N", 0.6667, 0.3333, 0.5236], ["N", 0.8333, 0.6667, 0.5236], ["N", 0.8333, 0.1667, 0.5236], ["Ga", 0.0, 0.5, 0.4823], ["Ga", 0.1667, 0.8333, 0.4823], ["Ga", 0.0, 0.0, 0.4823], ["Ga", 0.1667, 0.3333, 0.4823], ["Ga", 0.3333, 0.6667, 0.4823], ["Ga", 0.3333, 0.1667, 0.4823], ["Ga", 0.5, 0.5, 0.4823], ["Ga", 0.6667, 0.8333, 0.4823], ["Ga", 0.5, 0.0, 0.4823], ["Ga", 0.6667, 0.3333, 0.4823], ["Ga", 0.8333, 0.6667, 0.4823], ["Ga", 0.8333, 0.1667, 0.4823], ["N", 0.1667, 0.6667, 0.4688], ["N", 0.3333, 1.0, 0.4688], ["N", 0.1667, 0.1667, 0.4688], ["N", 0.3333, 0.5, 0.4688], ["N", 0.5, 0.8333, 0.4688], ["N", 0.5, 0.3333, 0.4688], ["N", 0.6667, 0.6667, 0.4688], ["N", 0.8333, 1.0, 0.4688], ["N", 0.6667, 0.1667, 0.4688], ["N", 0.8333, 0.5, 0.4688], ["N", 0.0, 0.8333, 0.4688], ["N", 1.0, 0.3333, 0.4688], ["Ga", 0.1667, 0.6667, 0.4275], ["Ga", 0.3333, 1.0, 0.4275], ["Ga", 0.1667, 0.1667, 0.4275], ["Ga", 0.3333, 0.5, 0.4275], ["Ga", 0.5, 0.8333, 0.4275], ["Ga", 0.5, 0.3333, 0.4275], ["Ga", 0.6667, 0.6667, 0.4275], ["Ga", 0.8333, 1.0, 0.4275], ["Ga", 0.6667, 0.1667, 0.4275], ["Ga", 0.8333, 0.5, 0.4275], ["Ga", 0.0, 0.8333, 0.4275], ["Ga", 1.0, 0.3333, 0.4275], ["N", 0.0, 0.5, 0.414], ["N", 0.1667, 0.8333, 0.414], ["N", 0.0, 0.0, 0.414], ["N", 0.1667, 0.3333, 0.414], ["N", 0.3333, 0.6667, 0.414], ["N", 0.3333, 0.1667, 0.414], ["N", 0.5, 0.5, 0.414], ["N", 0.6667, 0.8333, 0.414], ["N", 0.5, 0.0, 0.414], ["N", 0.6667, 0.3333, 0.414], ["N", 0.8333, 0.6667, 0.414], ["N", 0.8333, 0.1667, 0.414], ["Ga", 0.0, 0.5, 0.3727], ["Ga", 0.1667, 0.8333, 0.3727], ["Ga", 0.0, 0.0, 0.3727], ["Ga", 0.1667, 0.3333, 0.3727], ["Ga", 0.3333, 0.6667, 0.3727], ["Ga", 0.3333, 0.1667, 0.3727], ["Ga", 0.5, 0.5, 0.3727], ["Ga", 0.6667, 0.8333, 0.3727], ["Ga", 0.5, 0.0, 0.3727], ["Ga", 0.6667, 0.3333, 0.3727], ["Ga", 0.8333, 0.6667, 0.3727], ["Ga", 0.8333, 0.1667, 0.3727], ["N", 0.1667, 0.6667, 0.3592], ["N", 0.3333, 1.0, 0.3592], ["N", 0.1667, 0.1667, 0.3592], ["N", 0.3333, 0.5, 0.3592], ["N", 0.5, 0.8333, 0.3592], ["N", 0.5, 0.3333, 0.3592], ["N", 0.6667, 0.6667, 0.3592], ["N", 0.8333, 1.0, 0.3592], ["N", 0.6667, 0.1667, 0.3592], ["N", 0.8333, 0.5, 0.3592], ["N", 0.0, 0.8333, 0.3592], ["N", 1.0, 0.3333, 0.3592], ["H", 0.3333, 1.0, 0.3377], ["H", 0.1667, 0.1667, 0.3377], ["H", 0.3333, 0.5, 0.3377], ["H", 0.5, 0.8333, 0.3377], ["H", 0.6667, 0.6667, 0.3377], ["H", 0.6667, 0.1667, 0.3377], ["H", 0.8333, 0.5, 0.3377], ["H", 0.0, 0.8333, 0.3377], ["H", 1.0, 0.3333, 0.3377], ["Ga", 0.9999, 0.5033, 0.0024], ["Ga", 0.1643, 0.8329, 0.9984], ["Ga", 0.9967, 0.9987, 0.0027], ["Ga", 0.1617, 0.3297, 0.0023], ["Ga", 0.3299, 0.6635, 0.0026], ["Ga", 0.3277, 0.164, 0.0009], ["Ga", 0.5, 0.4967, 0.999], ["Ga", 0.6569, 0.8287, 0.9972], ["Ga", 0.4946, 0.9934, 0.9989], ["Ga", 0.6658, 0.3348, 0.0018], ["Ga", 0.8332, 0.6736, 0.0001], ["Ga", 0.8309, 0.1711, 0.9985], ["N", 0.1647, 0.6698, 0.0142], ["N", 0.3303, 0.9989, 0.0126], ["N", 0.1626, 0.1633, 0.0152], ["N", 0.3324, 0.494, 0.0133], ["N", 0.4983, 0.8323, 0.0151], ["N", 0.4965, 0.3285, 0.0136], ["N", 0.6626, 0.6665, 0.0127], ["N", 0.8282, 0.0, 0.0108], ["N", 0.6613, 0.1647, 0.0128], ["N", 0.8294, 0.5041, 0.0141], ["N", 0.0009, 0.836, 0.0147], ["N", 0.9977, 0.3332, 0.0144], ["Ga", 0.1667, 0.6681, 0.0551], ["Ga", 0.333, 0.9993, 0.0541], ["Ga", 0.1665, 0.1661, 0.0558], ["Ga", 0.334, 0.4993, 0.0548], ["Ga", 0.5007, 0.8339, 0.0551], ["Ga", 0.4995, 0.3328, 0.0549], ["Ga", 0.666, 0.6672, 0.054], ["Ga", 0.8313, 0.9996, 0.0539], ["Ga", 0.6653, 0.1656, 0.0543], ["Ga", 0.8327, 0.5012, 0.0551], ["Ga", 0.0007, 0.8333, 0.0553], ["Ga", 0.9993, 0.3329, 0.0552], ["N", 0.0, 0.5, 0.0683], ["N", 0.1667, 0.8333, 0.0683], ["N", 0.0, 0.0, 0.0683], ["N", 0.1667, 0.3333, 0.0683], ["N", 0.3333, 0.6667, 0.0683], ["N", 0.3333, 0.1667, 0.0683], ["N", 0.5, 0.5, 0.0683], ["N", 0.6667, 0.8333, 0.0683], ["N", 0.5, 0.0, 0.0683], ["N", 0.6667, 0.3333, 0.0683], ["N", 0.8333, 0.6667, 0.0683], ["N", 0.8333, 0.1667, 0.0683], ["Ga", 0.0, 0.5, 0.1096], ["Ga", 0.1667, 0.8333, 0.1096], ["Ga", 0.0, 0.0, 0.1096], ["Ga", 0.1667, 0.3333, 0.1096], ["Ga", 0.3333, 0.6667, 0.1096], ["Ga", 0.3333, 0.1667, 0.1096], ["Ga", 0.5, 0.5, 0.1096], ["Ga", 0.6667, 0.8333, 0.1096], ["Ga", 0.5, 0.0, 0.1096], ["Ga", 0.6667, 0.3333, 0.1096], ["Ga", 0.8333, 0.6667, 0.1096], ["Ga", 0.8333, 0.1667, 0.1096], ["N", 0.1667, 0.6667, 0.1231], ["N", 0.3333, 1.0, 0.1231], ["N", 0.1667, 0.1667, 0.1231], ["N", 0.3333, 0.5, 0.1231], ["N", 0.5, 0.8333, 0.1231], ["N", 0.5, 0.3333, 0.1231], ["N", 0.6667, 0.6667, 0.1231], ["N", 0.8333, 1.0, 0.1231], ["N", 0.6667, 0.1667, 0.1231], ["N", 0.8333, 0.5, 0.1231], ["N", 0.0, 0.8333, 0.1231], ["N", 1.0, 0.3333, 0.1231], ["Ga", 0.1667, 0.6667, 0.1644], ["Ga", 0.3333, 1.0, 0.1644], ["Ga", 0.1667, 0.1667, 0.1644], ["Ga", 0.3333, 0.5, 0.1644], ["Ga", 0.5, 0.8333, 0.1644], ["Ga", 0.5, 0.3333, 0.1644], ["Ga", 0.6667, 0.6667, 0.1644], ["Ga", 0.8333, 1.0, 0.1644], ["Ga", 0.6667, 0.1667, 0.1644], ["Ga", 0.8333, 0.5, 0.1644], ["Ga", 0.0, 0.8333, 0.1644], ["Ga", 1.0, 0.3333, 0.1644], ["N", 0.0, 0.5, 0.1779], ["N", 0.1667, 0.8333, 0.1779], ["N", 0.0, 0.0, 0.1779], ["N", 0.1667, 0.3333, 0.1779], ["N", 0.3333, 0.6667, 0.1779], ["N", 0.3333, 0.1667, 0.1779], ["N", 0.5, 0.5, 0.1779], ["N", 0.6667, 0.8333, 0.1779], ["N", 0.5, 0.0, 0.1779], ["N", 0.6667, 0.3333, 0.1779], ["N", 0.8333, 0.6667, 0.1779], ["N", 0.8333, 0.1667, 0.1779], ["Ga", 0.0, 0.5, 0.2192], ["Ga", 0.1667, 0.8333, 0.2192], ["Ga", 0.0, 0.0, 0.2192], ["Ga", 0.1667, 0.3333, 0.2192], ["Ga", 0.3333, 0.6667, 0.2192], ["Ga", 0.3333, 0.1667, 0.2192], ["Ga", 0.5, 0.5, 0.2192], ["Ga", 0.6667, 0.8333, 0.2192], ["Ga", 0.5, 0.0, 0.2192], ["Ga", 0.6667, 0.3333, 0.2192], ["Ga", 0.8333, 0.6667, 0.2192], ["Ga", 0.8333, 0.1667, 0.2192], ["N", 0.1667, 0.6667, 0.2327], ["N", 0.3333, 1.0, 0.2327], ["N", 0.1667, 0.1667, 0.2327], ["N", 0.3333, 0.5, 0.2327], ["N", 0.5, 0.8333, 0.2327], ["N", 0.5, 0.3333, 0.2327], ["N", 0.6667, 0.6667, 0.2327], ["N", 0.8333, 1.0, 0.2327], ["N", 0.6667, 0.1667, 0.2327], ["N", 0.8333, 0.5, 0.2327], ["N", 0.0, 0.8333, 0.2327], ["N", 1.0, 0.3333, 0.2327], ["H", 0.3333, 1.0, 0.2542], ["H", 0.1667, 0.1667, 0.2542], ["H", 0.3333, 0.5, 0.2542], ["H", 0.5, 0.8333, 0.2542], ["H", 0.6667, 0.6667, 0.2542], ["H", 0.6667, 0.1667, 0.2542], ["H", 0.8333, 0.5, 0.2542], ["H", 0.0, 0.8333, 0.2542], ["H", 1.0, 0.3333, 0.2542], ["O", 0.5079, 0.2825, 0.9201], ["Si", 0.4545, 0.5248, 0.6593], ["O", 0.4096, 0.7677, 0.9178], ["O", 0.3162, 0.5391, 0.6631], ["O", 0.9634, 0.5115, 0.787], ["O", 0.4322, 0.1523, 0.8697], ["O", 0.6339, 0.0419, 0.8265], ["P", 0.1625, 0.1688, 0.95], ["Si", 0.2824, 0.5812, 0.7556], ["O", 0.4648, 0.9472, 0.9616], ["Si", 0.3606, 0.0552, 0.8425], ["P", 0.0158, 0.4385, 0.9], ["Si", 0.0419, 0.9753, 0.8357], ["O", 0.8356, 0.7793, 0.669], ["O", 0.8785, 0.3969, 0.9169], ["Si", 0.1131, 0.6477, 0.7944], ["Si", 0.2154, 0.3391, 0.896], ["Si", 0.5755, 0.7616, 0.764], ["O", 0.0017, 0.4587, 0.8701], ["O", 0.9788, 0.8377, 0.9139], ["Si", 0.1133, 0.2966, 0.7835], ["O", 0.5762, 0.2217, 0.6731], ["Si", 0.3138, 0.7481, 0.843], ["O", 0.9881, 0.0661, 0.719], ["O", 0.1938, 0.0254, 0.7684], ["O", 0.6347, 0.0105, 0.6719], ["Si", 0.8009, 0.6902, 0.7455], ["O", 0.3668, 0.9644, 0.6746], ["O", 0.1667, 0.4239, 0.7615], ["O", 0.4515, 0.7586, 0.8282], ["Si", 0.5277, 0.0665, 0.6831], ["O", 0.8648, 0.1992, 0.8508], ["O", 0.8354, 0.3738, 0.6846], ["O", 0.2516, 0.2338, 0.7324], ["O", 0.4494, 0.1358, 0.815], ["O", 0.3203, 0.7193, 0.6276], ["Si", 0.9995, 0.8434, 0.948], ["O", 0.1226, 0.782, 0.88], ["Si", 0.287, 0.1918, 0.7631], ["O", 0.0316, 0.0133, 0.9572], ["O", 0.2754, 0.6098, 0.721], ["O", 0.9624, 0.2879, 0.7189], ["Si", 0.0275, 0.2499, 0.8428], ["P", 0.2956, 0.6353, 0.9037], ["O", 0.5187, 0.8503, 0.7471], ["O", 0.5694, 0.6183, 0.6836], ["P", 0.6605, 0.0047, 0.6395], ["O", 0.8561, 0.7412, 0.9637], ["O", 0.6904, 0.7434, 0.7476], ["O", 0.1026, 0.7853, 0.7929], ["Si", 0.9614, 0.8217, 0.6465], ["O", 0.3045, 0.6691, 0.8725], ["O", 0.0984, 0.8425, 0.6643], ["O", 0.8595, 0.6304, 0.8807], ["O", 0.5647, 0.08, 0.7714], ["O", 0.6107, 0.8169, 0.9598], ["O", 0.1771, 0.6458, 0.8249], ["O", 0.9553, 0.8186, 0.7521], ["Si", 0.2148, 0.9066, 0.6881], ["Si", 0.9212, 0.1449, 0.7359], ["O", 0.4505, 0.2405, 0.7659], ["O", 0.239, 0.2632, 0.7875], ["Si", 0.2605, 0.2409, 0.6493], ["O", 0.0143, 0.1009, 0.8385], ["O", 0.1932, 0.3084, 0.6292], ["O", 0.702, 0.5436, 0.9207], ["O", 0.131, 0.2729, 0.9645], ["Si", 0.7153, 0.3617, 0.6622], ["O", 0.0254, 0.5495, 0.7204], ["O", 0.7388, 0.3482, 0.6295], ["O", 0.755, 0.0596, 0.7384], ["P", 0.6983, 0.5725, 0.8882], ["O", 0.1562, 0.6226, 0.6754], ["O", 0.205, 0.0285, 0.8377], ["O", 0.962, 0.8696, 0.8623], ["O", 0.7001, 0.3669, 0.9595], ["Si", 0.2188, 0.5856, 0.6463], ["O", 0.6225, 0.4235, 0.8743], ["Si", 0.7235, 0.6342, 0.6834], ["O", 0.9788, 0.1706, 0.7681], ["Si", 0.5982, 0.4128, 0.9408], ["P", 0.7201, 0.0661, 0.8556], ["O", 0.6908, 0.3306, 0.7932], ["Si", 0.8087, 0.4466, 0.773], ["Si", 0.8955, 0.3871, 0.7157], ["O", 0.0626, 0.3349, 0.9099], ["O", 0.0692, 0.3336, 0.8132], ["Si", 0.0563, 0.8872, 0.7789], ["O", 0.9774, 0.4961, 0.9649], ["O", 0.0794, 0.4872, 0.6288], ["O", 0.1709, 0.1934, 0.9184], ["O", 0.3017, 0.1414, 0.6315], ["O", 0.6497, 0.8398, 0.7934], ["O", 0.7708, 0.5685, 0.768], ["O", 0.1934, 0.007, 0.7088], ["Si", 0.5952, 0.0181, 0.7434], ["O", 0.5381, 0.0169, 0.6272], ["O", 0.799, 0.3699, 0.7427], ["Si", 0.8504, 0.3627, 0.9506], ["O", 0.6458, 0.6654, 0.8809], ["O", 0.334, 0.6645, 0.965], ["O", 0.1544, 0.3275, 0.8643], ["O", 0.6535, 0.0706, 0.8817], ["O", 0.3174, 0.5097, 0.9075], ["O", 0.5189, 0.4594, 0.9621], ["Si", 0.539, 0.1957, 0.7868], ["Si", 0.148, 0.1245, 0.7083], ["O", 0.3495, 0.9059, 0.8463], ["O", 0.6542, 0.868, 0.6312], ["O", 0.2058, 0.7922, 0.7126], ["O", 0.1317, 0.8394, 0.9604], ["O", 0.5363, 0.0624, 0.717], ["O", 0.9908, 0.959, 0.6295], ["O", 0.9236, 0.6904, 0.626], ["O", 0.8019, 0.129, 0.6309], ["O", 0.8236, 0.2149, 0.9614], ["O", 0.4031, 0.3616, 0.6644], ["O", 0.7864, 0.6302, 0.7142], ["O", 0.4331, 0.6101, 0.766], ["O", 0.3561, 0.3342, 0.8853], ["O", 0.7057, 0.5, 0.6668], ["P", 0.1687, 0.6419, 0.7069], ["O", 0.5222, 0.5698, 0.6285], ["Si", 0.6096, 0.88, 0.823], ["O", 0.9763, 0.9105, 0.8051], ["Si", 0.4732, 0.2919, 0.8869], ["Si", 0.4623, 0.8054, 0.9517], ["O", 0.2902, 0.1679, 0.9619], ["O", 0.1425, 0.5869, 0.9139], ["P", 0.9923, 0.7821, 0.884], ["O", 0.1569, 0.1718, 0.6764], ["O", 0.7235, 0.9229, 0.8494], ["O", 0.2317, 0.6763, 0.7711]]}, "definitions": "The barrier for holes is the channel's valence edge less the insulator's, and that for electrons is the insulator's conduction edge less the channel's. By our own rule, the glass's valence edge passes over one filled level for every 20 anions, which in oxides usually puts it 0.2 to 0.7 eV under the highest, and with nitrogen can put it further. Its conduction edge passes over up to as many empty levels that are spread over fewer than ten atoms.", "run_times": ["r²SCAN and HSE06 on the channel's crystal (4 atoms): 11 s on 16 vCPUs (Intel Xeon).", "melt, quench and vibrations of the glass with PET-MAD, 6 runs (124 atoms): 1,257 to 6,115 s each on 4 vCPUs (AMD EPYC, Intel Xeon).", "r²SCAN relaxation of the glass in the DFT code, 6 runs (124 atoms): 129 to 330 s each on 16 vCPUs (AMD EPYC, Intel Xeon).", "levels of the glass in the DFT code, once with HSE06 and twice with dielectric-dependent PBE0, 6 runs (124 atoms): 301 to 378 s each on 16 vCPUs (AMD EPYC).", "melt and quench of the insulator on the channel with PET-MAD, 10 runs (301 atoms): 1,479 to 1,804 s each on 16 vCPUs (AMD EPYC).", "r²SCAN relaxation of the stack in the DFT code, 10 runs (391 atoms): 347 to 816 s each on 16 vCPUs (AMD EPYC, Intel Xeon)."]}